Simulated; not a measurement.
{"formula": "YPtAuGa2", "space_group": "P4/nmm", "property": "relaxed structure and formation energy", "method": {"name": "r²SCAN", "program": "dft", "known_error": "On alloys and other crystals with few anions or none in our tests, it missed measured formation enthalpies by 0.05 eV per atom and volumes by 1.5% on average. Its competing phases and elements may have used any of our builds. Put on one zero, their energies agreed within 0.13 meV per atom in nine of ten, but about one magnetic run in fifty ended in another state."}, "notes": ["A learned potential took the relaxation's first steps, and DFT finished it. No distortion of lower symmetry was looked for, except any that an order of spins or orbitals brings, so the crystal may be unstable against one.", "The values with spin–orbit coupling rest on a further run, with no atom moved. All the others leave it out.", "The hull is built from a list of measured and predicted phases of these elements, in the same method. Most of those were relaxed by a learned potential and then loosely by DFT, which in a few left the potential's cell as it was.", "In our tests the cohesive energies of 22 transition metals missed by 0.4 eV per atom on average, and a compound carries its elements' errors in proportion.", "The states at the Fermi level are averaged over about 0.1 eV.", "A label such as Ga1 counts that element's sites, in the structure's order.", "The formation energy is relative to hcp Y (ferromagnetic in r²SCAN, unlike the real metal; the moments lower that metal by about 40 meV per Y atom), fcc Pt, fcc Au and α-Ga.", "Our list of phases has no other structure of this formula, so none was compared."], "structure": {"origin_choice": 2, "cell": {"a": 4.26, "c": 10.482}, "sites": [["Y", "2c", 0.25, 0.25, 0.2614], ["Pt", "2c", 0.25, 0.25, 0.6293], ["Au", "2a", 0.75, 0.25, 0], ["Ga", "2b", 0.75, 0.25, 0.5], ["Ga", "2c", 0.25, 0.25, 0.8591]], "relaxed_in": "r²SCAN", "before_relaxation": {"source": "a calculated one from the Open Quantum Materials Database", "space_group": "P4/nmm", "origin_choice": 2, "cell": {"a": 4.296, "c": 10.592}, "sites": [["Y", "2c", 0.25, 0.25, 0.2612], ["Pt", "2c", 0.25, 0.25, 0.6287], ["Au", "2a", 0.75, 0.25, 0], ["Ga", "2b", 0.75, 0.25, 0.5], ["Ga", "2c", 0.25, 0.25, 0.8578]]}}, "values": {"formation_energy_eV_per_atom": -0.873, "energy_above_hull_meV_per_atom": 11, "cohesive_energy_eV_per_atom": 4.65, "band_gap_eV": 0.0, "states_at_fermi_level_per_eV_per_atom": 0.45, "unenhanced_sommerfeld_coefficient_mJ_per_K2_per_mol_of_atoms": 1.07, "density_g_per_cm3": 10.83, "volume_Å3_per_atom": 19.02, "magnetic_order": "none", "formation_energy_with_spin_orbit_eV_per_atom": -0.875, "band_gap_with_spin_orbit_eV": 0.0, "states_at_fermi_level_with_spin_orbit_per_eV_per_atom": 0.47, "dimensions_of_bonding": 3, "is_polar": false, "nearest_neighbours_Å": {"Pt–Ga": 2.41, "Au–Ga": 2.59, "Y–Pt": 3.22}, "neighbours": {"Y": "4 Pt at 3.22 Å, 8 Ga (4 at 3.27 and 4 at 3.29 Å) and 4 Au at 3.47 Å", "Pt": "5 Ga (1 at 2.41 and 4 at 2.52 Å) and 4 Y at 3.22 Å", "Au": "4 Ga at 2.59 Å, 4 Au at 3.01 Å and 4 Y at 3.47 Å [distorted cuboctahedron]", "Ga1": "4 Pt at 2.52 Å, 4 Ga at 3.01 Å and 4 Y at 3.29 Å [distorted cuboctahedron]", "Ga2": "1 Pt at 2.41 Å, 4 Au at 2.59 Å and 4 Y at 3.27 Å"}, "lowest_mixture_of_other_formulas": [{"formula": "YPt2Ga4", "space_group": "Pnma", "share_of_atoms": 0.7, "formation_energy_eV_per_atom": -0.869, "structure_is_from": "Alexandria"}, {"formula": "YAu2", "space_group": "I4/mmm", "share_of_atoms": 0.3, "formation_energy_eV_per_atom": -0.919, "structure_is_from": "the Materials Project"}], "energy_above_that_mixture_meV_per_atom": 11}, "notes_on_the_results": {"notes": ["No lower state came from starting with parallel or opposed spins."]}, "run_times": {"relaxation_and_ground_state": ["The learned potential PET-MAD, first guess at the structure, which DFT may not use (10 atoms): 15 s on 4 vCPUs (AMD EPYC).", "r²SCAN single point, 8 runs (10 atoms): from 8 s (216 k-points, light settings) to 21 s (196 k-points, spin-polarised, light settings) on 4 vCPUs (AMD EPYC), summing to 1.8 min.", "r²SCAN single point, 4 runs (20 atoms, spin-polarised, light settings): from 14 s (98 k-points) to 23 s (108 k-points) on 16 vCPUs (AMD EPYC), summing to 70 s.", "r²SCAN relaxation (10 atoms, 196 k-points, 5 steps): 20 s on 4 vCPUs (AMD EPYC).", "r²SCAN relaxation (10 atoms, 486 k-points, 5 steps): 14 s on 16 vCPUs (AMD EPYC).", "r²SCAN single point with band energies (10 atoms, 256 k-points, bands at 126 k-points): 10 s on 16 vCPUs (AMD EPYC).", "r²SCAN single point with density of states (10 atoms, 147 k-points, 1,176-point k-mesh for the density of states): 16 s on 4 vCPUs (AMD EPYC).", "r²SCAN+SOC single point with density of states (10 atoms, 147 k-points, 1,176-point k-mesh for the density of states): 22 s on 16 vCPUs (AMD EPYC).", "Together these used 42 vCPU-minutes."]}}